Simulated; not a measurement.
{"formula": "PdC10N2H8Cl4", "space_group": "P-1", "property": "Bader charges", "method": {"name": "r²SCAN+rVV10, with Bader's analysis of the density", "program": "our DFT code", "known_error": "In our tests on over 100 crystals, our DFT code's and VASP's mean charges of an element differed by 0.01 e in the median, and by about 0.3 e at most, in perchlorates, where our DFT code's match a calculation with all the electrons."}, "notes": ["Sites are numbered by element in the order of the structure's list, and are given only where an element's atoms differ by 0.05 e or more.", "A Bader charge is not an oxidation state: in a salt it's usually smaller, and in an alloy it also counts how the atoms share the space.", "Our own script averages the atoms' charges, and gives any maximum of the density on a bond between two like atoms of a non-metal or metalloid to those atoms.", "The remaining notes are on the crystal's structure and ground state.", "In a crystal of molecules, the gap in r²SCAN+rVV10 was typically 35 to 45% narrower than by G₀W₀ in our tests."], "values": {"mean_charges_e": {"N": -1.27, "H": 0.13, "Pd": 0.78, "C": 0.23, "Cl": -0.39}, "charges_of_unlike_sites_e": {"H1": 0.15, "H2": 0.13, "H3": 0.15, "H4": 0.08, "C1": 0.52, "C2": 0.04, "C3": 0.53, "C4": 0.04, "C5": 0.02, "Cl1": -0.22, "Cl2": -0.57}, "mean_basin_volumes_Å3": {"N": 11.6, "H": 5.8, "Pd": 17.3, "C": 10.1, "Cl": 30.8}}, "structure": {"cell": {"a": 3.805, "b": 7.792, "c": 11.361, "alpha": 107.31, "beta": 91.93, "gamma": 98.23}, "sites": [["N", "2i", 0.0406, 0.0964, 0.8542], ["H", "2i", 0.013, 0.5202, 0.2181], ["H", "2i", 0.128, 0.6634, 0.0514], ["H", "2i", 0.2028, 0.8616, 0.7469], ["H", "2i", 0.3257, 0.9806, 0.5701], ["Pd", "1a", 0, 0, 0], ["C", "2i", 0.0236, 0.7352, 0.1365], ["C", "2i", 0.0394, 0.3429, 0.7701], ["C", "2i", 0.1575, 0.9967, 0.7497], ["C", "2i", 0.1731, 0.2414, 0.6641], ["C", "2i", 0.2269, 0.0648, 0.652], ["Cl", "2i", 0.2781, 0.3362, 0.5479], ["Cl", "2i", 0.3603, 0.2641, 0.1209]], "relaxed_in": "r²SCAN+rVV10", "starting_structure": "a measured one from the Crystallography Open Database"}, "ground_state": {"method": "r²SCAN+rVV10", "program": "our DFT code", "energy_above_hull_meV_per_atom": 279, "magnetic_order": "none"}, "notes_on_the_results": {"notes": ["The basins leave out 2% of the cell, where the density is under 0.001 electrons per bohr³."]}, "run_times": {"this_property": ["Our DFT code, r²SCAN+rVV10 single point with Bader charges (25 atoms, 150 k-points): 16 s on 16 vCPUs (AMD EPYC)."]}}